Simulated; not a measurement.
{"formula": "NiTiO3", "space_group": "R-3", "property": "relaxed structure and ground state", "method": {"name": "r²SCAN+rVV10", "program": "dft", "in_general": "The crystal is relaxed with density functional theory in a plane-wave PAW code, using r²SCAN+rVV10, with spin. That is r²SCAN, a meta-GGA functional, with the nonlocal rVV10 term for dispersion forces. DFT starts from a learned potential's guess (PET-MAD or PET-OMat) where that lies near the starting structure, and from the starting structure too where the guess goes far. A few collinear magnetic orders are tried wherever a moment survives, and the relaxation keeps the starting symmetry unless such an order lowers it. All this is at 0 K, for perfectly ordered crystals, without zero-point energy, spin–orbit coupling or a Hubbard U."}, "values": {"volume_Å3_per_atom": 9.92, "density_g_per_cm3": 5.17, "formation_energy_eV_per_atom": -2.527, "cohesive_energy_eV_per_atom": 6.2, "band_gap_eV": 2.35, "least_direct_gap_eV": 2.41, "magnetic_order": "antiferromagnetic", "net_spin_moment_μB_per_formula_unit": 0.0, "largest_atomic_spin_moment_μB": 1.62}, "structure": {"cell": {"a": 5.014, "c": 13.667}, "sites": [["Ni", "6c", 0, 0, 0.1505], ["Ti", "6c", 0, 0, 0.3566], ["O", "18f", 0.0135, 0.6994, 0.2526]], "relaxed_in": "r²SCAN+rVV10", "starting_structure": "a measured one from the Crystallography Open Database", "before_relaxation": {"space_group": "R-3", "cell": {"a": 5.032, "c": 13.792}, "sites": [["Ni", "6c", 0, 0, 0.1494], ["Ti", "6c", 0, 0, 0.3555], ["O", "18f", 0.0178, 0.7027, 0.2545]]}}, "measured": ["Measured at an unlisted temperature: a = 5.032 Å and c = 13.792 Å (Liferovich and Mitchell, Physics and Chemistry of Minerals, 2005; COD 9007389). The relaxed volume is 1.6% smaller. In the measured cell, the relaxed fractional coordinates put every atom within 0.04 Å of its measured place."], "notes_on_the_results": {"notes": ["Relaxed NiTiO₃: space group R-3, 10 atoms in the primitive cell, 9.92 Å³ per atom, 5.17 g/cm³", "Neighbours: Ni has 6 O (3 at 2.03 and 3 at 2.08 Å) [NiO₆ octahedron, angles 80 to 100°]. Ti has 6 O (3 at 1.87 and 3 at 2.10 Å) [TiO₆ octahedron, uneven bonds, angles 79 to 104°]. O has 2 Ti at 1.87 and 2.10 Å and 2 Ni at 2.03 and 2.08 Å. The shortest Ni–Ti distance is 2.82 Å, Ni–Ni 2.93 Å and Ti–Ti 2.96 Å.", "Formation energy: −2.527 eV per atom, from ferromagnetic fcc Ni (space group Fm-3m), ω-Ti (space group P6/mmm, lower in r²SCAN+rVV10 than its usual form) and O₂ molecules.", "Cohesive energy: 6.20 eV per atom, from free atoms. The elements' own are Ni 4.91, Ti 4.92, O 2.85. The calculated values leave out spin–orbit coupling.", "Magnetism: antiferromagnetic, with no net moment. Spins are parallel out to 2.93 Å, and opposed in all of the Ni–Ni pairs at 4.11 Å and in none at 5.01 Å. The spins form alternating (001) layers, 4.6 Å apart. The moments within atomic spheres, whose radii are about 0.4 of each atom's shortest bond and so grow with it, are Ni ±1.62, Ti ±0.05, O ±0.07 μB.", "This is the lowest state found from nine collinear starts. On the structure relaxed from parallel spins, rougher runs with fewer k-points give the states these energies in meV per Ni, by the share of Ni–Ni pairs that are opposed: this order (none at 2.93 Å and all at 4.11 Å), −5.1; all at 2.93 Å and all at 4.11 Å, −2.6; all at 2.93 Å and none at 4.11 Å, −2.4; 2/3 at 2.93 Å and none at 4.11 Å, −2.3; parallel, 0. With the full k-points, and relaxed only where that promised a gain, this state lies 5.1 meV per Ni below parallel spins. This order promised next to none, so its structure is the one to which the parallel start relaxed. The list leaves out further states, from −1.8 up.", "Band gap (r²SCAN+rVV10): 2.35 eV, indirect. The least direct gap is 2.41 eV. That is in the zone of the magnetic cell, which is twice as large as the crystal's primitive cell and folds its bands."]}, "run_times": {"this_calculation": ["r²SCAN+rVV10 single point, 6 runs: from 6 s (10 atoms, 4×4×4 k-mesh, light settings) to 29 s (10 atoms, 98 k-points, spin-polarised) on 4 vCPUs (Intel Xeon), summing to 95 s.", "r²SCAN+rVV10 single point, 7 runs (spin-polarised): from 7 s (20 atoms, 32 k-points, light settings) to 37 s (10 atoms, 432 k-points) on 16 vCPUs (Intel Xeon), summing to 2.2 min.", "r²SCAN+rVV10 relaxation (10 atoms, 98 k-points, spin-polarised, 8 steps): 55 s on 16 vCPUs (Intel Xeon).", "r²SCAN+rVV10 single point with band energies, 3 runs (20 atoms, 256 k-points, spin-polarised): from 34 s (bands at 40 k-points) to 46 s (bands at 15 k-points) on 16 vCPUs (Intel Xeon), summing to 1.9 min.", "Together these used 87 vCPU-minutes."]}}